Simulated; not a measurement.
{"formula": "Sc4Co3", "space_group": "R-3m", "property": "magnetic ground state among collinear orders", "method": {"name": "r²SCAN", "program": "dft", "known_error": "On metals of V to Ni other than oxides and halides in our tests, it told rightly whether a magnet has a net moment or is an antiferromagnet in 82 of 96, made strong magnets' net moments 14% too large on average, and gave moments to 13 of 22 that have no magnetic order. Its competing phases and elements may have used any of our builds. Put on one zero, their energies agreed within 0.13 meV per atom in nine of ten, but about one magnetic run in fifty ended in another state."}, "notes": ["The moments are spins alone, and a site's is that within a sphere whose radius is about 0.4 of its atom's shortest bond.", "A label such as Co1 counts that element's sites, in the structure's order.", "r²SCAN puts the magnetic metals Cr, Fe and Co too low in energy beside many of their compounds, so one that has been made can seem unstable, most of all where that element is among its competing phases.", "Plain r²SCAN's moments in the antiferromagnetic metals that we tested were about right where the measured ones are large, but 1 to 2 μB too high where those are about 2 μB or less. Plain r²SCAN also gives moments, small or large, to many metals that have no magnetic order."], "caution": "Some of these results are doubtful; see the notes after them.", "structure": {"cell": {"a": 4.408, "c": 21.427}, "sites": [["Sc", "6c", 0, 0, 0.1259], ["Sc", "6c", 0, 0, 0.377], ["Co", "3a", 0, 0, 0], ["Co", "6c", 0, 0, 0.2536]], "relaxed_in": "r²SCAN", "starting_structure": "a calculated one from the Alexandria database"}, "values": {"magnetic_order": "antiferromagnetic", "kind_of_order_is_decided_in_this_method": true, "net_moment_μB_per_formula_unit": 0.0, "site_moments_μB": {"Co1": [1.05, -1.05], "Co2": [0.93, -0.93]}, "list_of_orders": [{"order": "the ground state's order (spins opposed in 1/3 of the Co1–Co2 pairs at 3.06 Å and 2/3 of the Co2–Co2 pairs at 4.52 Å)", "energy_meV_per_magnetic_atom": -24}, {"order": "spins opposed in none of the Co1–Co2 pairs at 3.06 Å and all of the Co2–Co2 pairs at 4.52 Å", "energy_meV_per_magnetic_atom": -13.5}, {"order": "spins opposed in 1/3 of the Co1–Co2 pairs at 3.06 Å and 1/3 of the Co2–Co2 pairs at 4.52 Å", "energy_meV_per_magnetic_atom": -6.0}, {"order": "parallel spins on Co1 and Co2", "energy_meV_per_magnetic_atom": 0}]}, "ground_state": {"method": "r²SCAN", "program": "dft", "energy_above_hull_meV_per_atom": 108}, "notes_on_the_results": {"notes": ["By their coarse meshes of k-points, the list's energies can be several meV off.", "Spins are opposed in 1/3 of the Co1–Co2 pairs at 3.07 Å and in 2/3 of the Co2–Co2 pairs at 4.26 Å.", "This is the lowest state found from 11 collinear starts. The list's distances and energies, per Co, are from rougher runs with fewer k-points, on the structure relaxed from parallel spins. With the two compared states relaxed and with the full k-points, this state lies 28 meV per Co below the state whose large Co spins are parallel. The list leaves out the state without moments, which lies at +24.", "In its magnetic order, a distortion strains the crystal by up to 1.0% and shifts atoms by up to 0.02 Å, which is averaged out in the structure that is given."]}}